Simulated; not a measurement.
{"formula": "ZnSe", "space_group": "F-43m", "property": "second-order optical susceptibility", "method": {"name": "r²SCAN perturbation theory to third order, for the electrons at low frequency with the ions held", "program": "The DFT code, with our own scripts for the figures over directions", "known_error": "In our tests on 17 crystals with gaps over 1.5 eV in r²SCAN, a main entry was typically 15% from the one measured with infrared light and at worst 3 times it, in NaNO₂, and small entries were far rougher."}, "notes": ["The response has local fields but no excitons, and keeps r²SCAN's own gap, which is about 1.9 eV on its k-mesh, though a mesh can miss the band edges.", "d is half of χ⁽²⁾, in Voigt's notation with x, y and z along a, b and c. Symmetry, and Kleinman's at low frequency, gives the entries that aren't listed, and all change sign in the inverted crystal.", "A powder's d is Kurtz and Perry's root mean square over orientations, which ignores phase matching. The largest d is a size, without its sign.", "A direction in square brackets is a lattice vector's.", "The remaining notes are on the crystal's structure and ground state.", "The gap in r²SCAN is typically 20 to 30% too narrow, by our tests."], "structure": {"cell": {"a": 5.666}, "sites": [["Zn", "4a", 0, 0, 0], ["Se", "4c", 0.25, 0.25, 0.25]], "relaxed_in": "r²SCAN", "starting_structure": "a measured one from the Crystallography Open Database"}, "values": {"powder_d_pm_per_V": 19.7, "largest_d_with_pump_and_harmonic_polarised_alike_pm_per_V": 26.9, "light_polarised_for_that_d": "along [111]", "d_pm_per_V": {"d14": 23.3}, "refractive_index": 2.531, "miller_ratio_pm_per_V": 0.124}, "measured": ["Measured: refractive index 2.4 (at 2500 nm).", "Measured: refractive index 2.66 (wavelength given as 500-600 nm).", "Measured: refractive index 2.4 (infrared)."], "ground_state": {"method": "r²SCAN", "program": "dft", "energy_above_hull_meV_per_atom": 0, "magnetic_order": "none"}, "notes_on_the_results": {"notes": ["Miller's ratio is the powder's d over the cube of the mean linear susceptibility. The run bounds its own numerical error at 0.47 pm/V in an entry of d."]}, "run_times": {"this_property": ["r²SCAN DFPT Raman tensors and χ⁽²⁾ with their ground state (2 atoms, 6×6×6 k-mesh, 8×8×8 k-mesh for the field's response in a reduced basis): 1.9 min on 16 vCPUs (Intel Xeon)."]}}